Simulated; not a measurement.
{"formula": "BaTaO2N", "space_group": "P4/mmm", "property": "refractive index and optical absorption", "method": {"name": "r²SCAN by independent particles, moved to HSE06's gap, without excitons, local fields, phonons or spin–orbit coupling", "program": "dft", "known_error": "In our tests on 54 crystals with direct gaps over 1.2 eV, it missed the refractive index measured below the gap by 3% on average, while Abbe numbers were about a quarter too high, and absorption near the edge was often only half the measured."}, "notes": ["The onsets share the error of HSE06's gap. In our tests on 150 semiconductors to which it gave 1 to 4 eV, HSE06 missed the measured gap by 0.3 eV on average, and was up to about 1 eV too narrow in ionic ones."], "caution": "Some of these results are doubtful; see the notes after them.", "structure": {"cell": {"a": 4.101, "c": 4.104}, "sites": [["Ba", "1a", 0, 0, 0], ["Ta", "1d", 0.5, 0.5, 0.5], ["O", "2e", 0, 0.5, 0.5], ["N", "1c", 0.5, 0.5, 0]], "relaxed_in": "r²SCAN", "starting_structure": "a calculated one from the Materials Project"}, "values": {"refractive_index_at_long_wavelengths": 2.63, "electronic_permittivity": 6.92, "refractive_index_at_589_nm": 3.16, "refractive_index_at_589_nm_by_polarisation": {"across c": 2.57, "along c": 4.1}, "birefringence_at_long_wavelengths": 0.741, "birefringence_at_589_nm": 1.528, "abbe_number": null, "onset_of_direct_absorption_at_1_per_μm_eV": 1.79, "onset_above_band_gap_eV": 0.24, "onset_of_direct_absorption_at_10_per_μm_eV": 2.14, "direct_absorption_at_589_nm_per_μm": 9.1, "efficiency_of_an_ideal_solar_cell_0.5_μm_thick_by_direct_absorption_percent": 23.0}, "ground_state": {"method": "r²SCAN", "program": "dft", "energy_above_hull_meV_per_atom": 76, "magnetic_order": "none"}, "notes_on_the_results": {"notes": ["Every transition is moved up by 0.82 eV, which makes the least direct gap 1.55 eV, as in HSE06. That is also its band gap.", "The transition across r²SCAN's least direct gap, at Γ, is forbidden or nearly so: its Kane energy 2|p|²/m is under 0.01 eV. The first transition at that point whose mean Kane energy is 1 eV or more lies 0.42 eV higher.", "Some polarisation reaches 1 per μm at 1.75 eV, and at 1.94 eV all of them do, a spread of 0.20 eV. By axis, it is first reached at 1.75 eV across c and 1.94 eV along c.", "Up to 9 eV, the mean ε₂, smoothed, has peaks of 4.6 at 3.1 eV, 5.2 at 5.6 eV and 4.3 at 7.3 eV.", "Light of 589 nm lies above the direct gap, so the index there is the real part of a complex one, which we haven't tested and which can change fast with the wavelength. The mean index doesn't rise from 656 nm to 486, where it is 3.07 and 2.87, so it has no Abbe number.", "Sunlight (AM1.5G) offers 27.3 mA/cm² above the band gap of 1.55 eV, of which a film 500 nm thick on a mirror, with no reflection at its front, absorbs 20.1. With only the radiative loss of a perfect absorber with that gap, a film's efficiency would be 23.0%. That is as uncertain as the absorption near the edge.", "The shift exceeds the gap that it corrects, so the strength of the absorption near the edge is uncertain.", "Spin–orbit coupling, which is left out, narrows the least direct gap by 0.11 eV, and may move the onsets by as much.", "The remaining notes are on the crystal's structure and ground state.", "The crystal lies 76 meV per atom above another structure of this formula, one from our own calculations in space group P3_121.", "At its size, the gap in r²SCAN is typically 20 to 40% too narrow, by our tests, and can be under half the real one."]}, "run_times": {"this_property": ["HSE06 single point with band energies (5 atoms, 250 k-points, bands at 4 k-points): 10 s on 16 vCPUs (AMD EPYC).", "r²SCAN single point with independent-particle optics, 2 runs (5 atoms, 432 k-points): 6 s (1 k-point for the optics, 18 empty bands) and 90 s (26 empty bands) on 4 vCPUs (AMD EPYC).", "Together these used 9.1 vCPU-minutes."]}}